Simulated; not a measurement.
{"material": "amorphous SiO₂/largely crystalline HfO₂ with an oxide layer of 50% Nb and 50% P", "family": "dipole layers between amorphous silica and largely crystalline hafnia", "design": {"dopant": "P", "codopant": "Nb", "share": 50}, "added_cations_1e14_per_cm2": {"Nb": 3.63, "P": 3.63}, "method": "Learned potentials made this structure. NEP89 quenched the two films, and PET-MAD relaxed them, and then, with every mass set to 25 u, melted the middle of the stack at 5000 K, held it at 3200 K for 4.5 ps, cooled it to 1400 K in 9 ps and then to 100 K, and relaxed it. r²SCAN at 500 eV (PAW, Γ point, dipole correction) then relaxed it for up to 12 steps, towards 0.12 eV/Å. Atoms tagged 0 stayed where the potentials put them, and those tagged 2 moved as one body. The undoped stacks' and crystalline oxides' values were calculated beforehand in the DFT code, with the same PAW files. A threshold shift is the vacuum step of a blank, which is the same stack with a layer of HfO₂, less this stack's. In trials with P alone, no chain of bonds joined the silica to the hafnia in 3 of 16 cells. The shift of such a cell is that of two separate faces with the oxide between them, and not of a bonded gate stack.", "check_against_measurements": "This method missed its check: for six elements, differences between mean shifts were 0.32 V off, where 0.25 was allowed and predicting no change gives 0.44. That supports a large change's direction, and not its size. The other quantities are unchecked. No measured shift was compared for Nb. No measured shift was compared for P.", "limits": "There is no silicon channel, gate metal or fixed charge, and the layer was put at the interface by hand. The potentials have no explicit long-range electrostatics. PET-MAD's energies favour large dipoles more than r²SCAN's do, so it probably exaggerates differences between layers. The slab's free faces can set its gap. The melt's height is fixed by an assumed volume for each oxide, which the added thickness mostly repeats.", "note": "This is one small glass. Its step scatters from glass to glass by 0.6 to 1.2 V, depending on the layer, so only the mean of many is a prediction. A state's shares are as the DFT code divides it among the atoms, and another division would give other shares.", "zero_of_the_shifts": "The blank only adds HfO₂ to HfO₂, which should shift nothing, yet its vacuum step lies 0.26 ± 0.05 V from that of the stack with no layer, for an unknown cause. So the zero of these shifts is unsure by about that much, and those from the blank were mostly more negative than the measured ones.", "threshold_shift_of_all_cells_V": {"mean": -0.368, "standard_error": 0.099, "cells": 125, "mean_from_the_stack_with_no_layer": -0.098}, "r2SCAN": {"vacuum_step_hafnia_less_silica_eV": -0.865, "slab_gap_eV": 3.048, "highest_filled_state_shares": {"Si": 0.0, "O": 0.95, "Hf": 0.03, "P": 0.0, "Nb": 0.01}, "lowest_empty_state_shares": {"Si": 0.01, "O": 0.31, "Hf": 0.01, "P": 0.0, "Nb": 0.66}, "threshold_shift_V": -0.675, "largest_force_left_eV_per_angstrom": 0.101, "dopants": {"Nb": {"effective_coordination_number": 4.73, "oxygen_bond_angstrom": 1.939, "share_of_its_oxygens_on_Si": 0.2, "share_of_its_oxygens_on_Hf": 0.65}, "P": {"effective_coordination_number": 3.93, "oxygen_bond_angstrom": 1.54, "share_of_its_oxygens_on_Si": 0.19, "share_of_its_oxygens_on_Hf": 0.62}}, "Si_O_Si_bridges": 44, "oxygens_on_one_Si": 8, "O_O_bonds": 0}, "structure_from_the_learned_potentials": {"cell_angstrom": [10.5, 10.5, 31.0], "elements": "Si O Si O O O O Si Si Si O Si Si O O O O O Si O O O Si Si O O Si O O Si Si O Si O O O O O Si O O Si O O O O O Si Si O O O O Si Si O O O O O O Si Si O O O O Si O Si O O O Hf Hf O Hf Hf O Hf Hf O O O O O O O O O Hf Hf Hf O O O O O O O Hf Hf Hf Hf O O O O Hf O O O Hf O O Hf O O O O O Hf O O O O O Hf O O O O Hf O Hf Hf Hf Hf O O O O O Hf P Nb Nb O P O O O O P O Nb O O O O O O O O O O O P O O Nb O", "tags": "1111100100001101100111010101011000010011100001010010110000011100101110112221112112112111112221111212111212121111121222121121221211121111121112211111111111111111111111111111", "positions_angstrom": [[6.398, 6.643, 10.079], [8.594, 9.449, 12.456], [1.773, 4.381, 11.042], [1.962, 0.973, 13.29], [7.362, 0.376, 10.37], [4.228, 0.771, 6.402], [3.615, 0.023, 8.757], [9.984, 6.052, 10.456], [8.544, 1.323, 6.518], [1.654, 8.799, 7.023], [7.317, 7.693, 6.5], [6.32, 3.353, 6.554], [7.81, 4.301, 11.091], [7.159, 3.056, 10.341], [10.498, 6.438, 8.944], [6.725, 5.503, 11.197], [8.977, 4.838, 10.131], [3.289, 8.769, 6.853], [4.272, 9.977, 7.372], [6.598, 8.066, 10.784], [0.557, 9.63, 12.254], [0.226, 4.898, 16.151], [1.027, 1.058, 6.234], [5.756, 2.803, 9.583], [3.034, 5.487, 8.419], [5.131, 1.542, 10.408], [7.544, 6.204, 7.142], [6.205, 4.219, 14.573], [8.376, 9.32, 8.383], [6.164, 0.748, 11.4], [9.066, 2.593, 13.29], [3.107, 3.1, 7.528], [0.102, 6.146, 7.364], [7.594, 2.522, 5.97], [7.888, 10.376, 6.102], [9.433, 1.38, 12.322], [9.104, 5.886, 6.835], [1.35, 9.315, 8.564], [1.962, 10.411, 12.108], [9.839, 10.493, 10.198], [0.615, 5.431, 11.412], [2.081, 4.222, 8.064], [1.308, 1.248, 7.839], [0.946, 4.78, 7.056], [2.177, 1.953, 5.456], [1.939, 3.201, 12.106], [8.712, 1.345, 8.163], [6.023, 8.34, 12.285], [7.343, 9.203, 7.103], [6.665, 4.953, 6.562], [6.429, 1.731, 12.683], [1.139, 9.95, 5.975], [5.677, 9.916, 12.18], [3.944, 5.413, 9.732], [8.544, 0.18, 9.287], [5.803, 9.532, 7.494], [6.145, 2.661, 8.033], [0.892, 7.412, 6.714], [7.179, 6.339, 8.721], [8.43, 3.85, 12.501], [1.517, 3.759, 9.54], [9.718, 10.388, 11.808], [2.012, 0.276, 8.951], [4.918, 3.121, 5.718], [3.09, 5.317, 11.079], [10.025, 1.533, 5.874], [1.998, 0.519, 10.583], [8.695, 7.877, 12.84], [4.815, 4.07, 9.699], [3.613, 2.255, 6.228], [4.836, 6.72, 9.72], [7.141, 7.635, 13.231], [2.089, 9.628, 23.696], [9.095, 7.956, 24.826], [0.356, 5.52, 23.218], [0.327, 6.291, 21.286], [9.127, 2.639, 22.626], [8.43, 2.983, 19.036], [9.104, 4.53, 23.723], [9.788, 3.255, 15.946], [5.821, 7.574, 20.981], [7.345, 6.711, 24.954], [4.136, 8.219, 17.781], [7.307, 1.003, 22.324], [5.593, 1.564, 24.4], [9.493, 7.592, 14.241], [7.566, 8.841, 21.215], [3.164, 5.857, 16.776], [3.892, 6.785, 21.238], [4.48, 0.706, 18.53], [3.836, 0.229, 24.233], [7.337, 0.228, 24.244], [5.592, 7.965, 24.819], [2.337, 9.59, 20.403], [3.83, 3.663, 22.177], [8.504, 7.305, 19.075], [2.078, 1.707, 20.696], [3.847, 9.151, 25.536], [6.752, 4.094, 18.91], [9.095, 1.56, 24.416], [0.475, 0.353, 20.33], [8.259, 0.045, 17.551], [4.65, 9.868, 16.892], [3.856, 5.523, 23.216], [5.31, 9.615, 20.646], [2.094, 1.564, 24.398], [7.376, 6.223, 21.328], [2.084, 7.058, 23.019], [5.033, 2.839, 18.633], [2.986, 2.602, 17.786], [7.067, 1.434, 18.779], [5.378, 2.007, 20.585], [2.109, 2.612, 22.584], [5.606, 4.537, 23.713], [9.247, 2.062, 20.594], [0.334, 0.226, 24.243], [5.586, 7.057, 23.014], [3.845, 6.709, 24.957], [6.579, 9.635, 17.542], [0.341, 9.146, 25.544], [3.892, 1.058, 22.424], [7.073, 0.189, 20.494], [7.335, 9.149, 25.544], [5.903, 6.724, 19.134], [2.104, 4.534, 23.714], [0.346, 6.706, 24.963], [7.357, 3.562, 22.193], [7.36, 5.521, 23.216], [0.367, 3.581, 22.243], [4.018, 2.433, 14.214], [5.817, 0.688, 15.468], [5.594, 9.629, 23.684], [3.767, 0.486, 20.398], [0.108, 8.885, 20.946], [1.69, 6.103, 15.574], [9.11, 7.525, 20.978], [5.567, 2.66, 22.604], [2.091, 7.96, 24.824], [4.183, 4.586, 19.022], [9.139, 9.342, 16.111], [0.269, 0.936, 22.35], [9.098, 7.053, 23.018], [9.089, 9.624, 23.698], [1.917, 7.623, 20.97], [3.554, 8.351, 13.692], [5.854, 2.156, 14.465], [2.12, 2.791, 13.955], [2.26, 4.559, 14.401], [2.064, 1.509, 17.248], [4.166, 9.06, 14.874], [8.213, 2.307, 14.648], [8.423, 6.948, 16.479], [9.27, 7.118, 11.5], [6.442, 4.396, 16.071], [7.953, 4.325, 16.437], [7.66, 5.935, 18.182], [2.82, 0.364, 16.566], [1.21, 2.183, 16.06], [5.721, 3.104, 16.61], [1.094, 0.935, 18.327], [2.243, 6.807, 19.203], [6.002, 5.675, 16.767], [8.978, 10.268, 19.363], [2.459, 7.382, 14.075], [0.4, 7.589, 16.222], [9.116, 4.844, 18.712], [4.679, 7.601, 12.87], [9.458, 7.861, 15.833], [9.166, 1.999, 17.41], [3.065, 9.294, 12.528], [3.881, 6.373, 18.421], [10.474, 3.053, 13.996]]}, "structure_after_r2SCAN": {"cell_angstrom": [10.5, 10.5, 31.0], "elements": "Si O Si O O O O Si Si Si O Si Si O O O O O Si O O O Si Si O O Si O O Si Si O Si O O O O O Si O O Si O O O O O Si Si O O O O Si Si O O O O O O Si Si O O O O Si O Si O O O Hf Hf O Hf Hf O Hf Hf O O O O O O O O O Hf Hf Hf O O O O O O O Hf Hf Hf Hf O O O O Hf O O O Hf O O Hf O O O O O Hf O O O O O Hf O O O O Hf O Hf Hf Hf Hf O O O O O Hf P Nb Nb O P O O O O P O Nb O O O O O O O O O O O P O O Nb O", "tags": "1111100100001101100111010101011000010011100001010010110000011100101110112221112112112111112221111212111212121111121222121121221211121111121112211111111111111111111111111111", "positions_angstrom": [[6.404, 6.716, 10.062], [8.687, 9.616, 12.416], [1.792, 4.456, 11.014], [2.221, 1.135, 13.266], [7.369, 0.442, 10.33], [4.228, 0.771, 6.402], [3.615, 0.023, 8.757], [10.002, 6.11, 10.457], [8.544, 1.323, 6.518], [1.654, 8.799, 7.023], [7.317, 7.693, 6.5], [6.32, 3.353, 6.554], [7.804, 4.402, 11.073], [7.164, 3.158, 10.314], [10.498, 6.438, 8.944], [6.714, 5.597, 11.204], [8.959, 4.942, 10.114], [3.289, 8.769, 6.853], [4.272, 9.977, 7.372], [6.658, 8.149, 10.726], [0.658, 9.855, 12.316], [0.499, 5.168, 16.103], [1.027, 1.058, 6.234], [5.76, 2.866, 9.58], [3.034, 5.487, 8.419], [5.143, 1.611, 10.42], [7.544, 6.204, 7.142], [6.448, 4.533, 14.348], [8.376, 9.32, 8.383], [6.22, 0.844, 11.385], [9.21, 2.759, 13.213], [3.107, 3.1, 7.528], [0.102, 6.146, 7.364], [7.594, 2.522, 5.97], [7.888, 10.376, 6.102], [9.545, 1.568, 12.205], [9.104, 5.886, 6.835], [1.35, 9.315, 8.564], [2.081, 10.58, 12.087], [9.87, 10.522, 10.166], [0.596, 5.445, 11.426], [2.081, 4.222, 8.064], [1.308, 1.248, 7.839], [0.946, 4.78, 7.056], [2.177, 1.953, 5.456], [2.068, 3.268, 12.03], [8.712, 1.345, 8.163], [6.158, 8.443, 12.248], [7.343, 9.203, 7.103], [6.665, 4.953, 6.562], [6.564, 1.873, 12.597], [1.139, 9.95, 5.975], [5.812, 10.018, 12.201], [3.958, 5.485, 9.715], [8.544, 0.18, 9.287], [5.803, 9.532, 7.494], [6.145, 2.661, 8.033], [0.892, 7.412, 6.714], [7.179, 6.339, 8.721], [8.482, 3.986, 12.461], [1.506, 3.798, 9.535], [9.822, 10.549, 11.78], [2.012, 0.276, 8.951], [4.918, 3.121, 5.718], [3.072, 5.444, 11.038], [10.025, 1.533, 5.874], [2.01, 0.635, 10.546], [8.832, 8.042, 12.768], [4.824, 4.138, 9.693], [3.613, 2.255, 6.228], [4.847, 6.798, 9.683], [7.293, 7.757, 13.182], [2.456, 9.95, 23.423], [9.462, 8.279, 24.553], [0.723, 5.842, 22.945], [0.677, 6.622, 21.018], [9.501, 2.962, 22.371], [8.744, 3.327, 18.858], [9.472, 4.853, 23.45], [10.032, 3.58, 15.785], [6.175, 7.911, 20.726], [7.713, 7.034, 24.681], [4.444, 8.502, 17.597], [7.662, 1.325, 22.049], [5.96, 1.887, 24.127], [9.732, 7.801, 14.102], [7.913, 9.169, 20.957], [3.494, 6.139, 16.57], [4.245, 7.124, 20.925], [4.788, 1.019, 18.301], [4.203, 0.551, 23.96], [7.704, 0.551, 23.972], [5.96, 8.287, 24.546], [2.677, 9.906, 20.142], [4.202, 3.996, 21.908], [8.817, 7.636, 18.83], [2.428, 2.035, 20.436], [4.215, 9.473, 25.263], [7.049, 4.418, 18.68], [9.463, 1.883, 24.143], [0.792, 0.692, 20.072], [8.547, 0.389, 17.308], [4.939, 10.153, 16.721], [4.223, 5.846, 22.943], [5.633, 9.927, 20.408], [2.462, 1.887, 24.125], [7.735, 6.548, 21.058], [2.451, 7.38, 22.746], [5.363, 3.153, 18.41], [3.306, 2.91, 17.524], [7.386, 1.782, 18.539], [5.714, 2.318, 20.337], [2.482, 2.939, 22.316], [5.973, 4.86, 23.44], [9.642, 2.372, 20.346], [0.702, 0.549, 23.97], [5.953, 7.379, 22.741], [4.212, 7.032, 24.684], [6.885, 9.948, 17.383], [0.708, 9.469, 25.272], [4.243, 1.398, 22.166], [7.389, 0.491, 20.232], [7.702, 9.472, 25.272], [6.222, 7.032, 18.893], [2.472, 4.857, 23.442], [0.713, 7.028, 24.69], [7.731, 3.887, 21.898], [7.728, 5.843, 22.943], [0.736, 3.91, 21.98], [4.25, 2.738, 14.096], [6.011, 0.958, 15.338], [5.962, 9.952, 23.411], [4.089, 0.794, 20.168], [0.444, 9.223, 20.672], [1.95, 6.331, 15.46], [9.465, 7.85, 20.712], [5.938, 2.986, 22.341], [2.459, 8.282, 24.552], [4.48, 4.872, 18.818], [9.416, 9.632, 15.892], [0.636, 1.266, 22.092], [9.466, 7.376, 22.745], [9.456, 9.946, 23.426], [2.253, 7.956, 20.701], [3.707, 8.545, 13.569], [6.081, 2.434, 14.351], [2.343, 2.98, 13.89], [2.399, 4.783, 14.232], [2.384, 1.808, 17.025], [4.352, 9.273, 14.714], [8.374, 2.456, 14.575], [8.673, 7.258, 16.295], [9.365, 7.27, 11.43], [6.719, 4.733, 15.828], [8.232, 4.668, 16.177], [7.94, 6.258, 17.975], [3.118, 0.662, 16.331], [1.493, 2.475, 15.852], [6.042, 3.415, 16.387], [1.414, 1.241, 18.095], [2.524, 7.104, 18.951], [6.268, 5.992, 16.536], [9.286, 10.591, 19.096], [2.586, 7.617, 13.958], [0.666, 7.866, 16.08], [9.413, 5.167, 18.496], [4.798, 7.715, 12.787], [9.735, 8.146, 15.668], [9.502, 2.344, 17.255], [3.202, 9.443, 12.379], [4.189, 6.661, 18.231], [10.621, 3.282, 13.849]]}, "run_times": ["melt and quench of 2 cells with the learned potential PET-MAD, 64 runs (172 atoms): 2,159 to 6,848 s each on 4 vCPUs (AMD EPYC, Intel Xeon).", "r²SCAN relaxation, 127 runs (172 atoms): 137 to 785 s each on 16 vCPUs (AMD EPYC, Intel Xeon).", "HSE06 single point, 4 runs (172 atoms): 536 to 922 s each on 16 vCPUs (AMD EPYC, Intel Xeon)."]}